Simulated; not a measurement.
{"material": "amorphous SiO₂/largely crystalline HfO₂ with an oxide layer of 75% Gd and 25% Th", "family": "dipole layers between amorphous silica and largely crystalline hafnia", "design": {"dopant": "Gd", "codopant": "Th", "share": 25}, "added_cations_1e14_per_cm2": {"Gd": 5.44, "Th": 1.81}, "method": "Learned potentials made this structure. NEP89 quenched the two films, and PET-MAD relaxed them, and then, with every mass set to 25 u, melted the middle of the stack at 5000 K, held it at 3200 K for 4.5 ps, cooled it to 1400 K in 9 ps and then to 100 K, and relaxed it. r²SCAN in VASP at 420 eV (PAW, Γ point, dipole correction) then relaxed it for up to 12 steps, towards 0.12 eV/Å. Atoms tagged 0 stayed where the potentials put them, and those tagged 2 moved as one body. A threshold shift is the vacuum step of a blank, which is the same stack with a layer of HfO₂, less this stack's. The learned potential is poor for open 4f shells, so it melted Y in place of Gd, and only the DFT relaxation tells the two apart. There Gd is trivalent, with its 4f electrons held in the core, so their levels are left out of the gap. Our DFT code has no PAW file of Eu, Gd or Yb with 4f in the core, so VASP calculated these cells. The undoped ones are our DFT code's.", "check_against_measurements": "This method missed its check: for six elements, differences between mean shifts were 0.32 V off, where 0.25 was allowed and predicting no change gives 0.44. That supports a large change's direction, and not its size. The other quantities are unchecked. Measured with Gd alone, in other stacks: about −0.35 V from a cap of unknown dose, though +0.11 V without the gate's silicon overlayer (Caraveo-Frescas et al., Applied Physics Letters, 2012). No measured shift was compared for Th.", "limits": "There is no silicon channel, gate metal or fixed charge, and the layer was put at the interface by hand. The potentials have no explicit long-range electrostatics. PET-MAD's energies favour large dipoles more than r²SCAN's do, so it probably exaggerates differences between layers. The slab's free faces can set its gap. The melt's height is fixed by an assumed volume for each oxide, which the added thickness mostly repeats.", "note": "This is one small glass. Its step scatters from glass to glass by 0.6 to 1.2 V, depending on the layer, so only the mean of many is a prediction. A state's shares are of its weight inside VASP's PAW spheres, and another division would give other shares.", "zero_of_the_shifts": "The blank only adds HfO₂ to HfO₂, which should shift nothing, yet its vacuum step lies 0.26 ± 0.05 V from that of the stack with no layer, for an unknown cause. So the zero of these shifts is unsure by about that much, and those from the blank were mostly more negative than the measured ones.", "threshold_shift_of_all_cells_V": {"mean": -0.355, "standard_error": 0.073, "cells": 128, "mean_from_the_stack_with_no_layer": -0.09}, "r2SCAN": {"vacuum_step_hafnia_less_silica_eV": -0.259, "slab_gap_eV": 4.021, "highest_filled_state_shares": {"O": 0.94, "Si": 0.0, "Hf": 0.06, "Th": 0.0, "Gd": 0.0}, "lowest_empty_state_shares": {"O": 0.18, "Si": 0.02, "Hf": 0.18, "Th": 0.44, "Gd": 0.19}, "threshold_shift_V": -1.595, "largest_force_left_eV_per_angstrom": 1.091, "dopants": {"Gd": {"effective_coordination_number": 5.18, "oxygen_bond_angstrom": 2.272, "share_of_its_oxygens_on_Si": 0.5, "share_of_its_oxygens_on_Hf": 0.38}, "Th": {"effective_coordination_number": 5.32, "oxygen_bond_angstrom": 2.309, "share_of_its_oxygens_on_Si": 0.27, "share_of_its_oxygens_on_Hf": 0.45}}, "Si_O_Si_bridges": 42, "oxygens_on_one_Si": 12, "O_O_bonds": 0}, "structure_from_the_learned_potentials": {"cell_angstrom": [10.5, 10.5, 29.0], "elements": "O O O O O O O O O O Si O O Si O Si O Si Si Si O O Si O Si Si O O O O O O O O O Si Si Si Si O O O O Si Si Si Si O O O O O O Si O Si Si Si O Si Si O O O Si O O O O O O O Hf O O Hf O O O Hf Hf O Hf O Hf Hf Hf Hf O Hf O O Hf O O O Hf Hf Hf O O O O O O O O O O O O Hf Hf O Hf Hf O O O Hf O O Hf O O O O O Hf O O O O O O Hf O O Hf O O O O Hf O O O Th Gd O Gd O Gd O O Gd Th O O O Gd O O O Gd", "tags": "000000101001100110010111001110000001011111110011010100101011101010111111111211222211112211212122112222211112221211221211111121212122122122112222111111111111111111111", "positions_angstrom": [[5.554, 1.892, 5.989], [6.562, 4.452, 5.481], [10.26, 9.547, 7.427], [0.335, 1.472, 8.545], [4.855, 10.169, 7.354], [3.696, 0.195, 5.013], [8.9, 4.764, 11.516], [0.95, 10.071, 5.1], [0.841, 8.131, 12.21], [6.982, 8.707, 7.455], [5.445, 3.518, 6.284], [4.799, 9.584, 15.955], [4.98, 1.226, 10.826], [2.313, 3.588, 5.917], [0.058, 5.784, 7.692], [3.623, 7.035, 9.466], [0.977, 4.265, 17.008], [0.138, 5.9, 6.078], [1.889, 1.726, 8.149], [6.011, 8.317, 13.057], [4.656, 7.613, 8.259], [2.724, 8.189, 10.177], [3.284, 8.926, 15.844], [8.113, 3.714, 9.161], [2.177, 0.62, 5.473], [10.296, 10.442, 8.755], [5.989, 5.121, 12.522], [2.532, 0.862, 11.792], [4.965, 9.874, 20.049], [8.821, 9.131, 5.396], [3.919, 3.954, 5.826], [5.776, 3.847, 7.873], [0.394, 7.495, 5.728], [2.238, 0.575, 7.082], [6.264, 9.827, 5.213], [5.849, 10.414, 11.057], [7.304, 8.705, 5.841], [3.46, 1.764, 10.873], [0.874, 5.666, 9.081], [6.794, 7.491, 11.853], [8.892, 0.103, 9.54], [6.629, 5.626, 9.932], [4.508, 6.526, 10.738], [2.802, 4.19, 12.475], [7.601, 5.665, 5.924], [6.919, 4.729, 8.677], [8.86, 0.741, 11.055], [2.655, 9.318, 14.337], [7.612, 5.646, 7.546], [7.959, 7.04, 16.395], [9.173, 5.46, 5.477], [9.786, 0.08, 12.2], [2.057, 3.175, 7.465], [10.387, 9.056, 5.884], [0.68, 9.599, 9.839], [5.102, 0.3, 5.87], [6.002, 6.169, 11.273], [5.566, 8.991, 8.219], [2.513, 5.927, 8.908], [1.155, 8.27, 10.603], [9.247, 3.77, 10.323], [7.103, 7.134, 5.386], [2.22, 5.596, 11.96], [1.957, 2.213, 5.051], [5.269, 5.519, 13.933], [1.336, 4.87, 5.567], [5.839, 9.477, 9.734], [0.281, 4.312, 9.809], [3.597, 3.322, 11.378], [0.384, 6.892, 10.08], [2.905, 1.705, 9.367], [9.346, 2.275, 10.938], [4.456, 3.21, 18.507], [10.39, 7.013, 17.972], [4.253, 3.278, 16.55], [1.271, 7.324, 22.455], [3.241, 1.577, 14.77], [9.986, 2.0, 18.169], [8.27, 5.958, 23.93], [10.021, 4.659, 23.559], [4.773, 2.075, 22.458], [4.773, 5.955, 23.927], [8.457, 3.481, 18.586], [8.367, 1.712, 20.203], [1.302, 8.47, 18.393], [9.765, 6.258, 19.792], [6.519, 9.908, 23.557], [6.523, 4.662, 23.558], [1.094, 1.894, 20.344], [6.394, 0.981, 19.653], [6.519, 8.435, 22.165], [1.194, 7.017, 20.245], [1.27, 2.073, 22.459], [2.26, 9.544, 16.96], [1.269, 8.764, 23.98], [8.269, 0.706, 23.934], [6.629, 5.733, 17.284], [10.158, 0.614, 19.791], [10.019, 9.909, 23.558], [3.022, 3.185, 22.173], [10.021, 3.185, 22.171], [8.268, 8.765, 23.977], [4.774, 3.515, 23.984], [5.046, 1.06, 18.063], [3.794, 4.746, 13.793], [4.846, 7.202, 20.428], [2.795, 4.233, 19.412], [4.767, 0.706, 23.929], [10.021, 8.435, 22.168], [3.021, 8.436, 22.167], [3.235, 7.321, 15.72], [8.27, 7.323, 22.452], [1.219, 3.245, 18.692], [7.78, 0.586, 16.208], [4.77, 7.324, 22.453], [3.022, 4.659, 23.56], [2.686, 1.862, 18.361], [1.271, 5.954, 23.928], [6.098, 7.578, 18.006], [6.42, 8.305, 19.799], [6.562, 2.909, 18.733], [4.971, 5.198, 18.492], [3.344, 6.153, 19.708], [7.059, 8.828, 14.149], [8.272, 3.516, 23.984], [8.295, 7.576, 20.349], [10.018, 5.906, 21.972], [4.62, 2.019, 20.363], [8.271, 2.072, 22.459], [2.954, 7.438, 18.369], [1.27, 3.513, 23.987], [3.013, 0.657, 21.973], [7.306, 9.885, 18.86], [3.021, 5.908, 21.973], [10.016, 0.657, 21.974], [3.277, 0.481, 19.789], [4.77, 8.763, 23.981], [6.518, 0.657, 21.973], [9.753, 0.616, 16.433], [10.146, 4.289, 19.552], [1.268, 0.705, 23.932], [6.522, 5.907, 21.97], [6.523, 3.186, 22.17], [3.019, 9.91, 23.558], [5.248, 9.538, 12.315], [9.372, 6.741, 13.906], [8.279, 4.221, 16.726], [1.457, 0.7, 13.692], [0.034, 5.702, 12.42], [7.962, 5.425, 18.917], [2.561, 7.165, 13.712], [0.483, 1.865, 15.435], [5.033, 1.329, 15.915], [10.132, 9.93, 18.092], [4.941, 7.168, 13.613], [9.182, 8.818, 13.411], [9.863, 5.843, 15.982], [10.181, 9.763, 15.011], [1.53, 9.88, 19.844], [1.664, 3.298, 13.195], [2.289, 3.559, 15.398], [7.325, 0.408, 11.507], [1.126, 5.623, 14.546], [5.944, 5.336, 15.341], [6.933, 9.022, 16.525]]}, "structure_after_r2SCAN": {"cell_angstrom": [10.5, 10.5, 29.0], "elements": "O O O O O O O O O O Si O O Si O Si O Si Si Si O O Si O Si Si O O O O O O O O O Si Si Si Si O O O O Si Si Si Si O O O O O O Si O Si Si Si O Si Si O O O Si O O O O O O O Hf O O Hf O O O Hf Hf O Hf O Hf Hf Hf Hf O Hf O O Hf O O O Hf Hf Hf O O O O O O O O O O O O Hf Hf O Hf Hf O O O Hf O O Hf O O O O O Hf O O O O O O Hf O O Hf O O O O Hf O O O Th Gd O Gd O Gd O O Gd Th O O O Gd O O O Gd", "tags": "000000101001100110010111001110000001011111110011010100101011101010111111111211222211112211212122112222211112221211221211111121212122122122112222111111111111111111111", "positions_angstrom": [[5.554, 1.892, 5.989], [6.562, 4.452, 5.481], [10.26, 9.547, 7.427], [0.335, 1.472, 8.545], [4.855, 10.169, 7.354], [3.696, 0.195, 5.013], [8.773, 4.778, 11.525], [0.95, 10.071, 5.1], [0.822, 8.282, 12.206], [6.982, 8.707, 7.455], [5.445, 3.518, 6.284], [4.42, 10.103, 15.946], [4.925, 1.374, 10.91], [2.313, 3.588, 5.917], [0.058, 5.784, 7.692], [3.58, 7.051, 9.432], [0.265, 4.552, 16.817], [0.138, 5.9, 6.078], [1.889, 1.726, 8.149], [5.684, 8.363, 12.965], [4.656, 7.613, 8.259], [2.711, 8.237, 10.119], [2.979, 9.322, 16.11], [8.116, 3.72, 9.136], [2.177, 0.62, 5.473], [10.296, 10.442, 8.755], [5.825, 5.157, 12.527], [2.423, 0.984, 11.835], [4.24, 10.394, 19.876], [8.821, 9.131, 5.396], [3.919, 3.954, 5.826], [5.776, 3.847, 7.873], [0.394, 7.495, 5.728], [2.238, 0.575, 7.082], [6.264, 9.827, 5.213], [5.719, 10.488, 11.026], [7.304, 8.705, 5.841], [3.364, 1.855, 10.896], [0.833, 5.721, 9.104], [6.608, 7.539, 11.857], [8.855, 0.117, 9.494], [6.625, 5.616, 9.946], [4.451, 6.474, 10.662], [2.565, 4.369, 12.37], [7.601, 5.665, 5.924], [6.919, 4.729, 8.677], [8.769, 0.768, 10.994], [2.019, 9.593, 14.744], [7.612, 5.646, 7.546], [7.359, 7.323, 16.232], [9.173, 5.46, 5.477], [9.694, 0.122, 12.144], [2.057, 3.175, 7.465], [10.387, 9.056, 5.884], [0.682, 9.66, 9.849], [5.102, 0.3, 5.87], [5.92, 6.164, 11.249], [5.566, 8.991, 8.219], [2.463, 5.953, 8.888], [1.16, 8.332, 10.614], [9.202, 3.81, 10.341], [7.103, 7.134, 5.386], [2.112, 5.837, 11.913], [1.957, 2.213, 5.051], [4.954, 5.586, 13.841], [1.336, 4.87, 5.567], [5.797, 9.577, 9.699], [0.23, 4.384, 9.858], [3.375, 3.443, 11.322], [0.344, 6.986, 10.052], [2.907, 1.683, 9.36], [9.264, 2.297, 10.922], [3.732, 3.627, 18.341], [9.547, 7.518, 17.838], [3.654, 3.721, 16.403], [0.423, 7.894, 22.25], [2.79, 1.86, 14.68], [9.254, 2.424, 18.015], [7.423, 6.528, 23.726], [9.173, 5.229, 23.355], [3.926, 2.645, 22.253], [3.926, 6.525, 23.722], [7.753, 3.905, 18.539], [7.596, 2.272, 20.047], [0.522, 8.858, 18.391], [8.924, 6.766, 19.644], [5.671, 10.478, 23.352], [5.676, 5.232, 23.353], [0.256, 2.419, 20.172], [5.636, 1.495, 19.526], [5.672, 9.005, 21.96], [0.172, 7.787, 20.112], [0.422, 2.643, 22.254], [2.138, 9.849, 17.447], [0.422, 9.334, 23.775], [7.421, 1.276, 23.73], [6.012, 6.143, 17.171], [9.403, 1.072, 19.638], [9.171, 10.479, 23.353], [2.174, 3.755, 21.969], [9.173, 3.755, 21.967], [7.42, 9.335, 23.772], [3.927, 4.085, 23.779], [4.308, 1.552, 17.933], [3.531, 4.774, 13.71], [3.977, 7.829, 20.202], [2.099, 4.621, 19.295], [3.92, 1.276, 23.725], [9.173, 9.005, 21.963], [2.173, 9.006, 21.963], [3.23, 7.747, 15.868], [7.423, 7.893, 22.248], [0.495, 3.709, 18.583], [7.156, 1.103, 16.031], [3.922, 7.894, 22.248], [2.174, 5.229, 23.355], [1.921, 2.336, 18.131], [0.424, 6.524, 23.723], [5.526, 8.01, 17.874], [5.632, 8.845, 19.64], [5.825, 3.385, 18.546], [4.283, 5.634, 18.34], [2.769, 6.496, 19.445], [6.617, 8.981, 14.094], [7.424, 4.086, 23.78], [7.461, 8.078, 20.172], [9.17, 6.476, 21.767], [3.813, 2.485, 20.17], [7.423, 2.642, 22.255], [1.811, 7.394, 18.163], [0.422, 4.083, 23.782], [2.166, 1.227, 21.768], [6.617, 10.421, 18.773], [2.173, 6.478, 21.769], [9.169, 1.227, 21.77], [2.54, 0.9, 19.479], [3.923, 9.333, 23.776], [5.67, 1.227, 21.769], [9.113, 1.067, 16.278], [9.453, 4.835, 19.351], [0.42, 1.275, 23.727], [5.675, 6.477, 21.765], [5.676, 3.756, 21.966], [2.172, 10.48, 23.353], [4.972, 9.569, 12.161], [9.101, 6.947, 13.809], [7.717, 4.613, 16.685], [1.14, 0.91, 13.622], [-0.102, 5.841, 12.399], [7.182, 5.832, 18.844], [2.274, 7.449, 13.933], [-0.038, 2.114, 15.219], [4.688, 1.828, 15.798], [9.464, 10.355, 17.912], [4.602, 7.221, 13.474], [8.729, 9.007, 13.352], [9.318, 6.151, 15.954], [9.419, 9.996, 15.084], [0.736, 10.435, 19.716], [1.273, 3.609, 12.99], [1.738, 3.825, 15.309], [7.244, 0.362, 11.497], [0.86, 5.916, 14.564], [5.533, 5.471, 15.287], [6.528, 9.404, 16.436]]}, "run_times": ["melt and quench of 2 cells with the learned potential PET-MAD, 64 runs (165 atoms): 2,091 to 6,829 s each on 4 vCPUs (AMD EPYC, Intel Xeon).", "r²SCAN relaxation in VASP, 128 runs (165 atoms): 1,042 to 4,880 s each on 16 vCPUs (AMD EPYC, Intel Xeon).", "HSE06 single point in VASP, 4 runs (165 atoms): 1,781 to 2,546 s each on 16 vCPUs (AMD EPYC)."]}